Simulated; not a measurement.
{"formula": "PtCuGa2", "space_group": "P-1", "property": "electric field gradients and quadrupole couplings", "method": {"name": "r²SCAN", "program": "dft", "known_error": "These runs use's own PAW data, which differ from the ground state's."}, "notes": ["The gradients are for atoms at rest. Vzz is the tensor's principal value of largest size. A coupling is the size of eQVzz/h, for the isotope's tabulated quadrupole moment Q (Stone, IAEA, INDC(NDS)-0833, 2021). A site's number counts its element's sites in the structure's order.", "Spin–orbit coupling is left out, which can move the gradients at and beside Pt. In our tests it moved some heavy elements' by next to nothing, and Bi's in Bi₂Se₃ by over half.", "We haven't compared a gradient at Pt with measurement, so the known error doesn't cover it."], "caution": "Some of these results are doubtful; see the notes after them.", "structure": {"cell": {"a": 4.544, "b": 4.744, "c": 6.507, "alpha": 72.76, "beta": 70.54, "gamma": 72.67}, "sites": [["Pt", "2i", 0.2249, 0.1475, 0.1743], ["Cu", "2i", 0.271, 0.1264, 0.6467], ["Ga", "2i", 0.2209, 0.6847, 0.5043], ["Ga", "2i", 0.2241, 0.7104, 0.0157]], "relaxed_in": "r²SCAN", "starting_structure": "a calculated one from the Alexandria database"}, "values": {"sites": {"Pt": {"Vzz_1e21_V_per_m2": -15.5, "asymmetry": 0.67, "Vzz_axis": "along its bonds to Cu and Ga"}, "Cu": {"Vzz_1e21_V_per_m2": -3.82, "asymmetry": 0.51, "isotope": "63Cu", "quadrupole_coupling_size_MHz": 20.3, "highest_NQR_line_MHz": 10.6}, "Ga1": {"Vzz_1e21_V_per_m2": 7.39, "asymmetry": 0.34, "isotope": "69Ga", "quadrupole_coupling_size_MHz": 30.6, "highest_NQR_line_MHz": 15.6}, "Ga2": {"Vzz_1e21_V_per_m2": 5.54, "asymmetry": 0.85, "isotope": "69Ga", "quadrupole_coupling_size_MHz": 22.9, "highest_NQR_line_MHz": 12.8}}}, "ground_state": {"method": "r²SCAN", "program": "dft", "energy_above_hull_meV_per_atom": 112, "magnetic_order": "none"}, "notes_on_the_results": {"notes": ["By Löwdin's projections in the DFT code, Pt's d orbitals hold 9.03 electrons, and dxy + dx²−y² − (dxz + dyz)/2 − dz² is +0.03, with z along the axis of Vzz. These counts move charge from anions to cations, so they compare only between sites with like neighbours, and to about 0.03 electron. A positive imbalance makes Vzz more positive, but uneven p orbitals, which aren't counted, often outweigh it.", "The gradient at Pt is what is left of large parts that cancel.", "At Cu, Ga1 and Ga2, a coarser mesh of k-points may change the gradient by up to a quarter, or by 0.04 × 10²¹ V/m² where it is small.", "Where the asymmetry is near 1, Vzz's sign and axis say little."]}, "run_times": {"this_property": ["r²SCAN single point with electric field gradients (8 atoms, 3,366 k-points): 71 s on 16 vCPUs (Intel Xeon).", "r²SCAN single point with electric field gradients on a coarser k-mesh as a check (8 atoms, 1,620 k-points): 21 s on 16 vCPUs (Intel Xeon).", "r²SCAN single point (8 atoms, 847 k-points): 69 s on 16 vCPUs (Intel Xeon).", "Together these used 43 vCPU-minutes."]}}